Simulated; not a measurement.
{"formula": "Bi2O(SO4)2", "space_group": "P-1", "property": "surface energy and band edges", "of": {"face": "(0 1 -1)", "termination": "O, with half a plane of O at 0.27 Å, Bi at 0.59 Å, O at 0.87 Å, half a plane of O4S4 at 1.20 Å, O at 1.94 Å, half a plane of O at 2.07 Å, O at 2.31 Å and OS at 2.54 Å beneath it as cut"}, "method": {"name": "r²SCAN on a slab", "program": "dft"}, "notes": ["The cut isn't flat, but goes round some atoms.", "The cut breaks 7.5 Bi–O (2.29 to 2.68 Å) bonds per nm², besides 4.5 Bi–O (2.79 to 2.96 Å) contacts, for the two new faces together.", "The slab is bare and stoichiometric. A learned potential (PET-OMat) chose its cut and starting positions, from which r²SCAN relaxed it.", "The values leave out spin–orbit coupling.", "The remaining notes are on the crystal's structure and ground state.", "With spin–orbit coupling a gap in r²SCAN is usually too narrow, so it needn't be nearer the real one than the gap without."], "caution": "Some of these results are doubtful; see the notes after them.", "values": {"surface_energy_J_per_m2": null, "ionisation_energy_eV": null, "electron_affinity_eV": null}, "structure": {"cell": {"a": 6.752, "b": 11.268, "c": 14.283, "alpha": 79.68, "beta": 88.19, "gamma": 89.53}, "sites": [["Bi", "2i", 0.1561, 0.0062, 0.3629], ["Bi", "2i", 0.1679, 0.4571, 0.8447], ["Bi", "2i", 0.2242, 0.1359, 0.8696], ["Bi", "2i", 0.2493, 0.3676, 0.6217], ["Bi", "2i", 0.321, 0.2688, 0.0888], ["Bi", "2i", 0.3195, 0.7034, 0.6257], ["S", "2i", 0.1844, 0.8133, 0.8141], ["S", "2i", 0.2005, 0.314, 0.3298], ["S", "2i", 0.2562, 0.6675, 0.401], ["S", "2i", 0.263, 0.9462, 0.1152], ["S", "2i", 0.3176, 0.5728, 0.0793], ["S", "2i", 0.3354, 0.0822, 0.5839], ["O", "2i", 0.0215, 0.7765, 0.8841], ["O", "2i", 0.0411, 0.2915, 0.404], ["O", "2i", 0.0951, 0.5971, 0.3708], ["O", "2i", 0.1068, 0.8897, 0.0689], ["O", "2i", 0.1071, 0.8706, 0.7199], ["O", "2i", 0.1293, 0.3758, 0.2386], ["O", "2i", 0.1633, 0.6255, 0.1334], ["O", "2i", 0.1832, 0.7876, 0.4147], ["O", "2i", 0.1959, 0.0097, 0.5352], ["O", "2i", 0.1947, 0.3043, 0.7694], ["O", "2i", 0.1811, 0.9776, 0.206], ["O", "2i", 0.2153, 0.1269, 0.6594], ["O", "2i", 0.2266, 0.4677, 0.042], ["O", "2i", 0.2326, 0.2783, 0.9486], ["O", "2i", 0.2533, 0.5237, 0.6871], ["O", "2i", 0.2906, 0.1943, 0.3148], ["O", "2i", 0.2959, 0.703, 0.7941], ["O", "2i", 0.3245, 0.06, 0.0509], ["O", "2i", 0.3233, 0.8918, 0.8497], ["O", "2i", 0.327, 0.6018, 0.4952], ["O", "2i", 0.3646, 0.3808, 0.3634], ["O", "2i", 0.3842, 0.6607, 0.9955], ["O", "2i", 0.4159, 0.1832, 0.5157], ["O", "2i", 0.4225, 0.6781, 0.3308], ["O", "2i", 0.4301, 0.8624, 0.135], ["O", "2i", 0.4826, 0.5243, 0.1399], ["O", "2i", 0.4943, 1.0007, 0.6275]], "relaxed_in": "r²SCAN", "starting_structure": "a measured one from the Crystallography Open Database", "slab": {"atoms": 156, "thickness_A": 16.1, "surface_cell": {"a": 6.75, "b": 19.71, "gamma": 91.6}}}, "ground_state": {"method": "r²SCAN", "program": "dft", "energy_above_hull_meV_per_atom": 0, "magnetic_order": "none"}, "notes_on_the_results": {"notes": ["More than 3.5 Å below the face, neighbouring atoms move 0.5 Å against each other as the slab relaxes, so it may no longer be a piece of this crystal. So its figures are unreliable, and none is given as a value.", "The remaining notes are on the crystal's structure and ground state.", "The ground state's band edges weren't searched for again with spin–orbit coupling, so its gap with that may be too wide.", "Without spin–orbit coupling, a wide gap in r²SCAN of an oxide of Bi is typically within about 10% of the measured edge of absorption."], "on_the_method": {"known_error": "None applies, since it gives no value."}}, "run_times": {"this_property": ["The learned potential PET-OMat, first guess at the structure, which DFT may not use (78 atoms): 39 s on 4 vCPUs (AMD EPYC).", "The learned potential PET-OMat, screening and relaxations of candidate slabs, 5 runs: from 15 s (at most 128 atoms) to 21 min (at most 200 atoms, 11 faces) on 16 vCPUs, summing to 40 min.", "r²SCAN relaxation in a fixed cell, 5 runs (cell with vacuum): from 69 s (78 atoms, 6 k-points, 10 steps) to 4.1 min (156 atoms, 3 k-points, 15 steps) on 16 vCPUs (AMD EPYC), summing to 13 min.", "r²SCAN single point, 10 runs: from 17 s (78 atoms, 2 k-points, cell with vacuum) to 1.7 min (156 atoms, 6 k-points, cell with vacuum) on 16 vCPUs, summing to 8.3 min.", "r²SCAN single point with band energies, 4 runs: from 17 s (78 atoms, 8 k-points, bands at 1 k-point) to 2.7 min (156 atoms, 6 k-points, bands at 17 k-points, cell with vacuum) on 16 vCPUs (AMD EPYC), summing to 6.1 min.", "HSE06 single point with band energies (78 atoms, 6 k-points, bands at 3 k-points): 58 s on 32 vCPUs (AMD EPYC).", "HSE06 single point (78 atoms, 4 k-points, cell with vacuum): 25 min on 32 vCPUs (AMD EPYC).", "HSE06 single point (78 atoms, 2 k-points, cell with vacuum): 90 min on 16 vCPUs (AMD EPYC).", "Together these used 56 vCPU-hours.", "These runs were for 3 cuts of its faces together."]}}